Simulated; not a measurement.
{"formula": "ZrSe3", "space_group": "P2_1/m", "property": "point defect", "of": {"defect": "Sb on Se's site", "site": ["Se", "2e", 0.6141, 0.25, 0.8326]}, "method": {"name": "HSE06 supercell at one k-point, with the atoms held where r²SCAN+rVV10 left them after a search in PBEsol, and corrected for its size", "program": "VASP 6.6.1, with our DFT code for the band gap and the permittivities, and pydefect 0.10.1 for the correction", "known_error": "Only two deep acceptors' levels were checked, which were 0.06 and 0.13 eV deeper than measured."}, "notes": ["Charges from +3 to −1 were calculated, in a supercell of 48 atoms whose images lie 10.3 Å apart. There, at one mean-value k-point, away from Γ, VASP relaxed 17 defect structures with PBEsol, and then, with r²SCAN+rVV10, the best at each charge that the defect held. A relaxation stops, often at its first step in the second functional, once it is predicted to gain under 4 meV more in the first or 8 meV in the second, and that gain is counted. One that runs out of steps may have up to 50 meV left. The size correction (after Kumagai and Oba) uses a static permittivity of 6.9 to 17.4 by axis. Of three sites it is on the one that is lowest at a charge of −1, by 0.10 and 1.08 eV in PBEsol. Its other charges were started only there, and on another site its levels may differ.", "Only the nearest neighbours are listed, so longer bonds may be left out."], "caution": "Some of these results are doubtful; see the notes after them.", "values": {"host_band_gap_eV": 1.04, "stable_charges": [3, 2, 1, 0, -1], "transition_levels": [{"charges": "+3/+2", "above_valence_band_eV": 0.06, "below_conduction_band_eV": 0.98}, {"charges": "+2/+1", "above_valence_band_eV": 0.14, "below_conduction_band_eV": 0.9}, {"charges": "+1/0", "above_valence_band_eV": 0.38, "below_conduction_band_eV": 0.66}, {"charges": "0/-1", "above_valence_band_eV": 0.71, "below_conduction_band_eV": 0.33}]}, "structure": {"cell": {"a": 5.438, "b": 3.762, "c": 9.494, "beta": 97.56}, "sites": [["Zr", "2e", 0.2144, 0.25, 0.3435], ["Se", "2e", 0.0446, 0.25, 0.8267], ["Se", "2e", 0.6141, 0.25, 0.8326], ["Se", "2e", 0.737, 0.25, 0.4456]], "relaxed_in": "r²SCAN+rVV10", "starting_structure": "a measured one from the Crystallography Open Database"}, "ground_state": {"method": "r²SCAN+rVV10", "program": "our DFT code", "energy_above_hull_meV_per_atom": 0, "magnetic_order": "none"}, "notes_on_the_results": {"notes": ["VASP then ran HSE06 on five of the defect's structures and on the perfect cell, with the atoms held. Those are the states that were stable in r²SCAN or might become so, and the hybrid hasn't tested any other charge. The valence-band top is the perfect cell's highest level, moved by r²SCAN's step from its k-point to the true top, and the gap of 1.0 eV is HSE06's by our DFT code.", "As the Fermi level rises through the gap, the defect's charge goes from +3 to +2, then +1, then 0, then −1. (+3/+2) lies 0.06 eV above the valence-band top and 0.98 eV below the conduction-band bottom. (+2/+1) lies 0.14 eV above the valence-band top and 0.90 eV below the conduction-band bottom. (+1/0) lies 0.38 eV above the valence-band top and 0.66 eV below the conduction-band bottom. (0/−1) lies 0.71 eV above the valence-band top and 0.33 eV below the conduction-band bottom.", "Counting from the valence-band top, the study from r²SCAN+rVV10's energies, in the same gap, has (+3/+2) at 0.02 eV; (+2/+1) at 0.14 eV; (+1/0) at 0.29 eV; (0/−1) at 0.72 eV.", "At a charge of −1, it has 2 Se at 2.65 to 2.94 Å and 2 Zr at 2.93 to 2.96 Å, where Se had 2 Se at 2.35 to 3.09 Å and 2 Zr at 2.76 Å, and lies 0.3 Å off the site. At a charge of 0, with one unpaired electron and 62% of the atoms' spin on one Sb and one Zr, it has 2 Se at 2.62 to 2.97 Å and 2 Zr at 3.09 to 3.12 Å, where Se had 2 Se at 2.35 to 3.09 Å and 2 Zr at 2.76 Å, and lies 0.4 Å off the site. At a charge of +1, it has 3 Se at 2.61 to 3.02 Å, where Se had 2 Se at 2.35 to 3.09 Å and 2 Zr at 2.76 Å, and lies 0.6 Å off the site. At a charge of +2, with one unpaired electron and 43% of the atoms' spin on one Sb, it has 4 Se at 2.59 to 3.14 Å, where Se had 2 Se at 2.35 to 3.09 Å and 2 Zr at 2.76 Å, and lies 0.9 Å off the site. At a charge of +3, it has 3 Se at 2.53 to 2.85 Å, where Se had 1 Se at 2.35 Å and 2 Zr at 2.76 Å, and lies 1.4 Å off the site.", "That near the valence-band top, and at so high a charge, (+3/+2) and (+2/+1) may not lie in the gap at all, given the error of the correction for the cell's size.", "The charge +2 is stable by only 0.04 eV, which is within this method's error, so it may not be stable at all.", "The remaining notes are on the crystal's structure and ground state.", "At its size, the gap in r²SCAN+rVV10 is typically 20 to 40% too narrow, by our tests, and can be under half the real one."]}, "run_times": {"this_property": ["Our DFT code, r²SCAN single point, 2 runs (8 atoms): 15 s (48 k-points) and 20 s (210 k-points) on 4 vCPUs (Intel Xeon).", "Our DFT code, r²SCAN single point with band energies (8 atoms, 120 k-points, bands at 191 k-points): 21 s on 16 vCPUs (Intel Xeon).", "Our DFT code, r²SCAN single point with band energies, 4 runs (8 atoms, 120 k-points): from 7 s (bands at 4 k-points) to 17 s (bands at 29 k-points) on 4 vCPUs, summing to 49 s.", "Our DFT code, HSE06 single point with band energies (8 atoms, 80 k-points, bands at 4 k-points): 56 s on 16 vCPUs (AMD EPYC).", "Our DFT code, r²SCAN DFPT Γ-point phonons, permittivity and Born charges with their ground state (8 atoms, 120 k-points, 480-point k-mesh for the density and further k-points of its own for the field's response): 7.6 min on 16 vCPUs (Intel Xeon).", "pydefect, finite-size charge corrections, 22 runs: 2 to 3 s each on 4 vCPUs, summing to 59 s.", "Its runs, timed or not, include those on the perfect crystal, and the semilocal search for the defect's structures."]}}